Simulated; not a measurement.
{"formula": "Li2Cd5O5", "space_group": "C2/m", "property": "Bader charges", "method": {"name": "r²SCAN, with Bader's analysis of the density", "program": "our DFT code", "known_error": "In our tests on over 100 crystals, our DFT code's and VASP's mean charges of an element differed by 0.01 e in the median, and by about 0.3 e at most, in perchlorates, where our DFT code's match a calculation with all the electrons."}, "notes": ["Sites are numbered by element in the order of the structure's list, and are given only where an element's atoms differ by 0.05 e or more.", "A Bader charge is not an oxidation state: in a salt it's usually smaller, and in an alloy it also counts how the atoms share the space.", "Our own script averages the atoms' charges, and gives any maximum of the density on a bond between two like atoms of a non-metal or metalloid to those atoms.", "Electrons between the atoms, as in an electride, count as an atom's unless the density has a maximum there."], "structure": {"cell": {"a": 11.113, "b": 3.244, "c": 8.905, "beta": 92.13}, "sites": [["Li", "4i", 0.4918, 0, 0.2713], ["Cd", "2a", 0, 0, 0], ["Cd", "4i", 0.1465, 0, 0.4734], ["Cd", "4i", 0.267, 0, 0.8439], ["O", "2d", 0, 0.5, 0.5], ["O", "4i", 0.0979, 0, 0.2242], ["O", "4i", 0.3667, 0, 0.0986]], "relaxed_in": "r²SCAN", "starting_structure": "a calculated one from the Alexandria database"}, "values": {"mean_charges_e": {"Li": 0.89, "Cd": 0.97, "O": -1.32}, "charges_of_unlike_sites_e": {"Cd1": 1.23, "Cd2": 0.64, "Cd3": 1.16, "O1": -1.35, "O2": -1.33, "O3": -1.3}, "mean_basin_volumes_Å3": {"Li": 3.2, "Cd": 16.9, "O": 13.9}}, "ground_state": {"method": "r²SCAN", "program": "our DFT code", "energy_above_hull_meV_per_atom": 48, "magnetic_order": "none"}, "run_times": {"this_property": ["Our DFT code, r²SCAN single point with Bader charges (12 atoms, 600 k-points): 7 s on 16 vCPUs (AMD EPYC)."]}}